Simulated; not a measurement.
{"formula": "Na2MgB4N4H20", "space_group": "I4_1/a", "property": "surface energy and band edges", "of": {"face": "(1 1 2)", "terminations": ["H, with 2 H at 1.00 Å, B (out of BH) at 1.23 Å, H (out of NH) at 1.40 Å, half a plane of Na2B2H8 at 1.64 Å, N (out of NH) at 1.87 Å, H (out of BH) at 2.00 Å, H at 2.71 Å, 3 H at 2.88 Å, N2H3 at 3.05 Å, BH2 at 3.49 Å, NH at 3.63 Å, NaMg2B2H2 (out of Na2Mg2B2H2) at 3.90 Å and NH at 4.17 Å beneath it as cut", "Na (out of Na2Mg2B2H2), with H at 0.61 Å, 2 H at 1.61 Å, B (out of BH) at 1.84 Å, H (out of NH) at 2.01 Å, half a plane of Na2B2H8 at 2.25 Å, N (out of NH) at 2.47 Å, H (out of BH) at 2.61 Å, H at 3.32 Å, 3 H at 3.48 Å, N2H3 at 3.66 Å and BH2 at 4.10 Å beneath it as cut"]}, "method": {"name": "r²SCAN on a slab", "program": "dft"}, "notes": ["The cut isn't flat, but goes round some atoms.", "The slab's two sides differ, so its energy and stress are their means, and any pair of numbers is in the order of the terminations.", "The slab is bare and stoichiometric. A learned potential (PET-OMat) chose its cut.", "The remaining notes are on the crystal's structure and ground state.", "The gap in r²SCAN is typically 20 to 30% too narrow, by our tests."], "caution": "Some of these results are doubtful; see the notes after them.", "values": {"mean_surface_energy_J_per_m2": null, "ionisation_energy_eV": null, "electron_affinity_eV": null}, "structure": {"origin_choice": 2, "cell": {"a": 9.368, "c": 12.299}, "sites": [["Na", "8c", 0, 0, 0], ["Mg", "4b", 0, 0.25, 0.625], ["B", "16f", 0.0444, 0.0049, 0.2288], ["N", "16f", 0.1302, 0.3769, 0.7221], ["H", "16f", -0.0115, 0.4081, 0.2992], ["H", "16f", 0.0675, 0.0831, 0.4646], ["H", "16f", 0.0653, 0.0417, 0.8122], ["H", "16f", 0.1126, 0.0684, 0.158], ["H", "16f", 0.1612, 0.0302, 0.5667]], "relaxed_in": "r²SCAN", "starting_structure": "a measured one from the Crystallography Open Database", "slab": {"atoms": 310, "thickness_A": 22.5, "surface_cell": {"a": 9.04, "b": 13.25, "gamma": 90.0}}}, "ground_state": {"method": "r²SCAN", "program": "dft", "energy_above_hull_meV_per_atom": 37, "magnetic_order": "none"}, "notes_on_the_results": {"notes": ["As cut, the slab has an electric field inside, from a polar cut or from charge that passes between its sides, and it wasn't relaxed. Another termination of this face needn't have one. Such a field tilts a slab's levels, and makes its energy depend on its thickness. So its figures are unreliable, and none is given as a value.", "The cut breaks 13.4 Na–H (2.30 to 2.42 Å) bonds per nm², besides 3.3 Na–H (2.75 Å) contacts, for the two new faces together."], "on_the_method": {"known_error": "None applies, since it gives no value."}}, "run_times": {"this_property": ["The learned potential PET-OMat, first guess at the structure, which DFT may not use (62 atoms): 14 s on 4 vCPUs (AMD EPYC).", "The learned potential PET-OMat, screening and relaxations of candidate slabs, 9 runs: from 10 s (at most 128 atoms) to 22 min (at most 128 atoms, 1 face) on 16 vCPUs (AMD EPYC), summing to 92 min.", "r²SCAN single point, 23 runs: from 9 s (62 atoms, 36 k-points) to 17 min (310 atoms, 24 k-points, cell with vacuum) on 16 vCPUs (AMD EPYC), summing to 74 min.", "r²SCAN relaxation in a fixed cell, 3 runs (4 k-points, cell with vacuum): from 66 s (186 atoms, 8 steps) to 2.2 min (310 atoms, 10 steps) on 16 vCPUs (AMD EPYC), summing to 5.4 min.", "r²SCAN single point with band energies (310 atoms, 6 k-points, bands at 12 k-points, cell with vacuum): 2.9 min on 16 vCPUs (AMD EPYC).", "r²SCAN single point with band energies, 2 runs (62 atoms, bands at 1 k-point): 8 s (2×2×2 k-mesh) and 9 s (16 k-points) on 4 vCPUs (AMD EPYC).", "HSE06 single point with band energies (62 atoms, 2×2×2 k-mesh, bands at 1 k-point): 14 s on 16 vCPUs (AMD EPYC).", "Together these used 47 vCPU-hours.", "These runs were for 7 cuts of its faces together."]}}